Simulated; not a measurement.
{"formula": "ScRuSn2", "space_group": "I4/mmm", "property": "optical response and colour of a metal", "method": {"name": "r²SCAN", "program": "dft", "known_error": "In our tests on 21 metals, its reflectance near 633 nm missed the measured one by 4 percentage points in the median, but by 19 to 28 in copper, TiN and AuAl₂, and in an earlier test by 38 in VN."}, "notes": ["The spectrum is that of independent particles, without local fields or spin–orbit coupling. The free electrons' damping isn't calculated, but taken as 0.1 eV. The transitions between bands are smeared by 0.1 eV, and their lifetimes, which would smooth peaks and dips, are left out.", "A reflectance is a flat surface's at normal incidence, and the colour is that of its mirror reflection in daylight. They and ε are means over polarisations. The film is free-standing and has that mean ε, and the sunlight is AM1.5G. The sphere is far smaller than the wavelength, and a value for a range is a mean over photon energy.", "The lowest plasmon is taken as the first energy at which ε₁ rises through zero with an ε₂ under 2, or under 5 if that zero is sharp. The strongest peak of energy loss can lie far higher. Over 8 eV ε₁ often grazes zero, so the plasmon can be many eV wide, and another zero could have counted. Its energy hasn't been tested against measurement."], "structure": {"cell": {"a": 4.419, "c": 16.786}, "sites": [["Sc", "4e", 0, 0, 0.144], ["Ru", "4d", 0, 0.5, 0.25], ["Sn", "4c", 0, 0.5, 0], ["Sn", "4e", 0, 0, 0.3409]], "relaxed_in": "r²SCAN", "starting_structure": "a calculated one from the Alexandria database"}, "values": {"unscreened_plasma_energy_of_free_electrons_eV": 4.98, "least_unscreened_plasma_energy_over_polarisations_eV": 4.87, "polarisation_of_plasmon_and_onset": "none, as they are those of the mean ε", "lowest_plasmon_eV": 14.74, "interband_onset_eV": null, "reflectance_percent": {"450 nm": 59, "550 nm": 60, "633 nm": 60, "650 nm": 60}, "permittivity_at_633_nm": {"ε1": -4.1, "ε2": 24}, "interband_ε2": {"0.5 eV": 79, "0.75 eV": 55, "1 eV": 39, "1.25 eV": 33, "1.5 eV": 31, "2 eV": 23, "3 eV": 17, "5 eV": 7.2}, "plasmonic_quality_−ε1/ε2_at_633_nm": 0.17, "colour_CIELAB": {"L*": 82, "a*": -1, "b*": 0, "C*": 1}, "sunlight_absorbed_by_an_opaque_piece_percent": 35, "daylight_through_a_10_nm_film_percent": 18, "width_of_hyperbolic_range_eV": 0.0, "absorption_of_a_small_sphere_in_water_um2_per_um3": {"400 to 700 nm": 12, "700 to 1350 nm": 4.3}, "mean_interband_ε2_from_800_to_2500_nm": 44}, "ground_state": {"method": "r²SCAN", "program": "dft", "energy_above_hull_meV_per_atom": 79, "magnetic_order": "none"}, "notes_on_the_results": {"notes": ["The free electrons' plasma energy is 4.98 eV (4.9 across c and 5.2 along c). With the transitions between bands, the lowest plasmon lies at 14.74 eV, where the mean ε₁ rises through zero and ε₂, with the free electrons' part, is 0.77.", "The mean ε₂ of the transitions between bands is already over 1 at 0.3 eV, the lowest energy that is looked at, so no onset is given. A clear window, in which it stays under 1 just above the plasmon, is looked for only where the plasmon lies under 5 eV.", "At 633 nm, depending on the polarisation, it reflects 62% across c and 55% along c, a contrast of 7 points.", "The absorption of a small sphere of it in water has no strong, clear peak between 0.5 and 5 eV, but rises to 70 μm² per μm³ by 5 eV. The sphere's plasmon needs ε₁ near −3.5 and a small ε₂.", "From 2.03 eV to 2.48 eV, ε₁ is negative for one polarisation and positive for another. But to count as hyperbolic it has to be larger in size than ε₂ in both, and no such range is 0.05 eV wide. Within that stretch it comes nearest at 2.12 eV, where ε is −4.8 + 26i across c and 2.2 + 21i along c."]}, "run_times": {"this_property": ["r²SCAN single point with independent-particle optics (8 atoms, 400 k-points, 200-point k-mesh for the optics, 125 bands, k·p interpolation between the k-points): 1.7 min on 4 vCPUs (Intel Xeon)."]}}